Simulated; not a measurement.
{"formula": "ErCd3", "space_group": "Cmcm", "property": "dilute substitutional solute", "of": {"solute": "Ni"}, "method": {"name": "r²SCAN supercell, relaxed in a fixed cell and corrected for its strain", "program": "our DFT code", "known_error": "In pure non-magnetic metals, plain r²SCAN missed 22 measured heats of solution by 0.13 eV on average and up to 0.5, 32 changes of volume by 0.6 Å³ and up to 3.8, with transition metals' the worst, and 18 bindings with a vacancy by 0.07 eV and up to 0.2, and all three heats at saturation were 0.3 to 0.7 eV too high; no compound was checked."}, "notes": ["One atom of Ni took the place of one of Cd or Er in a supercell of 48 atoms that repeats every 9.6 Å, and the atoms were relaxed in the fixed cell. Each of three unlike sites was calculated.", "No site between the atoms was calculated. Each cell was relaxed again after the Ni had been pushed 0.3 Å off its place, so that no symmetry could hold it. That gained no more than 0.02 eV. A lower form may still have been missed. Zero-point motion and the entropy of vibrations are left out. The 4f electrons of Er are held in the core, so their moments are left out, and their number can't change.", "An element's sites are numbered in the order in which the structure lists them.", "The remaining notes are on the crystal's structure and ground state.", "Er is calculated as trivalent, with its 4f electrons held in the core, so their moment and levels are left out. Its PAW file is pslibrary's, regenerated with an added f projector that was set by agreement with VASP."], "values": {"replaces": "Cd", "site": ["Cd", "8g", 0.215, 0.4053, 0.25], "heat_of_solution_from_its_element_eV": 0.48, "chemical_potential_of_the_replaced_atom_for_that_heat_from_its_element_eV": -0.17, "heat_of_solution_at_saturation_eV": 0.83, "change_of_volume_Å3_per_solute_atom": -11.3}, "structure": {"cell": {"a": 7.085, "b": 10.733, "c": 4.796}, "sites": [["Er", "4c", 0, 0.1338, 0.25], ["Cd", "4c", 0, 0.6763, 0.25], ["Cd", "8g", 0.215, 0.4053, 0.25]], "relaxed_in": "r²SCAN", "starting_structure": "a calculated one from the Materials Project"}, "ground_state": {"method": "r²SCAN", "program": "our DFT code", "energy_above_hull_meV_per_atom": 0, "magnetic_order_without_4f_moments": "none"}, "notes_on_the_results": {"notes": ["Its heat of solution on Cd2 is 0.48 eV, counted from ferromagnetic fcc Ni (space group Fm-3m). That is for the growth of the host that favours the solute most, with a chemical potential, counted from the element at 0 K, of −0.17 eV for Cd, in equilibrium with solid ErCd₂ from the Materials Project. The heat would be 0.68 eV on Cd1 and 1.13 eV on Er, in the growth that favours each. So those differences needn't be site preferences. The Ni prefers the site of Cd2 to that of Er by 1.07 eV where the host is grown poorest in Cd, and the site of Cd2 to that of Er by 0.50 eV where it is poorest in Er. At saturation the heat on Cd2 is 0.83 eV, with chemical potentials, counted from the elements at 0 K, of −0.27 eV for Ni and −0.09 eV for Cd, in equilibrium with solid ErNi₄Cd from the Materials Project and solid ErNiCd (structure by analogy). That heat depends on how stable solid ErNiCd really is, for which only a predicted structure was used. The higher the heat at saturation, the less dissolves.", "With the Ni on Cd2, relaxing moves the nearest atoms: 7 Cd by 0.01 to 0.18 Å inwards; 4 Er by 0.07 to 0.20 Å inwards. The Ni ends 0.22 Å off the site, and as nearest neighbours has 4 Er at 2.82 to 3.42 Å and 7 Cd at 2.94 to 3.18 Å. By the cell's stress and the host's bulk modulus, each atom of Ni would shrink the crystal by 11.3 Å³, or 50% of a mean atom's volume. For the fixed cell's strain, 0.02 eV has been taken off its energy there. The Ni has next to no moment.", "On Cd1 the Ni would change the volume by −11.3 Å³, and has 2 Er at 2.88 Å and 8 Cd at 2.91 to 3.39 Å. On Er it would change the volume by −6.2 Å³, ends 1.15 Å off the site, and has 6 Cd at 2.55 to 2.89 Å and 2 Er at 2.86 Å."]}, "run_times": {"this_property": ["Choice of a supercell: 3 s on 16 vCPUs (AMD EPYC).", "Our DFT code, r²SCAN single point, 2 runs (8 atoms, 768 k-points): 26 to 52 s each on 4 vCPUs.", "Our DFT code, r²SCAN single point, 7 runs: from 11 s (8 atoms, 768 k-points) to 6.7 min (48 atoms, 128 k-points) on 16 vCPUs (Intel Xeon), summing to 23 min.", "Our DFT code, r²SCAN relaxation in a fixed cell, 15 runs (48 atoms, 16 k-points): from 65 s (4 steps) to 6.6 min (spin-polarised, 5 steps) on 16 vCPUs (Intel Xeon), summing to 38 min.", "Together these used 16 vCPU-hours.", "Its runs, timed or not, include those on the perfect crystal, but not any shared ones behind its elements' energies and its competing phases."]}}